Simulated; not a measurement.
{"formula": "C8H8BrNO2", "space_group": "P2_1", "property": "Bader charges", "method": {"name": "r²SCAN+rVV10, with Bader's analysis of the density", "program": "our DFT code", "known_error": "In our tests on over 100 crystals, our DFT code's and VASP's mean charges of an element differed by 0.01 e in the median, and by about 0.3 e at most, in perchlorates, where our DFT code's match a calculation with all the electrons."}, "notes": ["Sites are numbered by element in the order of the structure's list, and are given only where an element's atoms differ by 0.05 e or more.", "A Bader charge is not an oxidation state: in a salt it's usually smaller, and in an alloy it also counts how the atoms share the space.", "Our own script averages the atoms' charges, and gives any maximum of the density on a bond between two like atoms of a non-metal or metalloid to those atoms.", "The remaining notes are on the crystal's structure and ground state.", "In a crystal of molecules, the gap in r²SCAN+rVV10 was typically 35 to 45% narrower than by G₀W₀ in our tests."], "structure": {"cell": {"a": 3.81, "b": 9.114, "c": 11.764, "beta": 98.05}, "sites": [["C", "2a", 0.0077, 0, 0.205], ["C", "2a", 0.05, 0.082, 0.3062], ["C", "2a", 0.104, 0.0595, 0.1064], ["C", "2a", 0.1771, 0.2231, 0.3074], ["C", "2a", 0.2446, 0.2024, 0.1044], ["C", "2a", 0.2738, 0.286, 0.2072], ["C", "2a", 0.4077, 0.4364, 0.2101], ["C", "2a", 0.4998, 0.1562, 0.6853], ["H", "2a", 0.0662, -0.0033, 0.0275], ["H", "2a", 0.1025, 0.3904, 0.7969], ["H", "2a", 0.2085, 0.2867, 0.3857], ["H", "2a", 0.2139, 0.1574, 0.685], ["H", "2a", 0.3755, 0.1788, 0.9447], ["H", "2a", 0.3704, 0.7207, 0.2426], ["H", "2a", 0.4824, 0.3466, 0.0094], ["H", "2a", 0.4349, 0.6987, 0.3954], ["O", "2a", 0.3711, 0.508, 0.3073], ["O", "2a", 0.4597, 0.9954, 0.8675], ["N", "2a", 0.3318, 0.2551, 0.0038], ["Br", "2a", 0.0702, 0.4975, 0.5569]], "relaxed_in": "r²SCAN+rVV10", "starting_structure": "a measured one from the Crystallography Open Database"}, "values": {"mean_charges_e": {"C": 0.31, "H": 0.17, "O": -1.2, "N": -1.28, "Br": -0.1}, "charges_of_unlike_sites_e": {"C1": 0.0, "C2": -0.09, "C3": -0.01, "C4": 0.02, "C5": 0.52, "C6": 0.01, "C7": 1.58, "C8": 0.43, "H1": 0.08, "H2": 0.06, "H3": 0.09, "H4": 0.06, "H5": 0.47, "H6": 0.04, "H7": 0.46, "H8": 0.07, "O1": -1.15, "O2": -1.25}, "mean_basin_volumes_Å3": {"C": 9.3, "H": 5.6, "O": 15.2, "N": 16.8, "Br": 35.3}}, "ground_state": {"method": "r²SCAN+rVV10", "program": "our DFT code", "energy_above_hull_meV_per_atom": 258, "magnetic_order": "none"}, "notes_on_the_results": {"notes": ["The remaining notes are on the crystal's structure and ground state.", "Its volume ends 8% smaller than in the measured structure from which it began. The calculation leaves out thermal and zero-point expansion."]}, "run_times": {"this_property": ["Our DFT code, r²SCAN+rVV10 single point with Bader charges (40 atoms, 108 k-points): 33 s on 16 vCPUs (AMD EPYC)."]}}